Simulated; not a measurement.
{"series": "HfO2 with n Si on cation sites, in a cell of 32 formula units, with the dopants filling adjacent cation planes in turn, normal to the polar phase's b axis, stress-free", "what_changes": "the number n", "about": "These values are gathered from the members' own records, and the series may have further members that aren't given here. A pair of members is compared in the methods that have both. The methods disagree on it if two put it in opposite orders, each by more than any stated margin, and it's otherwise too close to tell if one is within that margin. Signs are counted likewise. A percentage is null where the mean size is within the margin. Agreement between methods doesn't show that they're right.", "quantities": [{"quantity": "the monoclinic (P2₁/c) phase's energy over the polar phase's, in meV per formula unit", "methods_and_checks": ["DFT, from structures that the learned potential PET-MAD proposed. Each semilocal functional has its own relaxations, and any other method is a single point on those of r²SCAN+rVV10. The nearest checks against measurements follow, for r²SCAN+rVV10. The tetragonal phase's energy over the monoclinic's at 0 K, against the heats of that change in hot HfO2 and ZrO2: 28% too high on 2 values (mark 30%); the change is 98% off. This missed our marks. Whether the dopants with which one lab found a high remanent polarisation (Y, La, Sr, Ba, Nd, Sm and Er) favour polar over monoclinic HfO2, at 6.25%, more than those with a low one (Al, Ga, In, Mg, Co and Ni): 42 of 42 pairs go the right way. This met our marks. The order within either group wasn't tested. Which way HfO2's phases move with more Y, Sr, Ba, Mg or Ce, against experiment: 5 of 6 go the right way. This met our marks. The wrong one is Mg's."], "members": [{"member": "n = 0 (Hf32O64)", "r²SCAN+rVV10": -44.2, "r²SCAN": -61.7, "PBEsol": -60.8, "LDA": -49.6, "HSE06": -69.3, "RPA@r²SCAN": -45.1}, {"member": "n = 2 (Hf30Si2O64)", "r²SCAN+rVV10": -39.9, "r²SCAN": -28.3, "PBEsol": -56.0, "LDA": -46.3, "HSE06": -64.0}, {"member": "n = 4 (Hf28Si4O64)", "note": "No value, as the polar phase relaxed to a structure nearer to the tetragonal phase."}], "agreement": {"margin": 2.0, "all methods": {"on_each_member's_sign": {"agree": 2, "disagree": 0}, "on_each_pair's_order": {"agree": 1, "disagree": 0}}, "r²SCAN against r²SCAN+rVV10": {"on_each_member's_sign": {"agree": 2, "disagree": 0}, "on_each_pair's_order": {"agree": 1, "disagree": 0}, "mean_difference": -2.95, "mean_absolute_difference_as_percent_of_the_mean_size": 34.6, "mean_absolute_difference_in_changes_between_members_as_percent_of_their_mean_size": 676.7}, "PBEsol against r²SCAN+rVV10": {"on_each_member's_sign": {"agree": 2, "disagree": 0}, "on_each_pair's_order": {"agree": 1, "disagree": 0}, "mean_difference": -16.3, "mean_absolute_difference_as_percent_of_the_mean_size": 38.9, "mean_absolute_difference_in_changes_between_members_as_percent_of_their_mean_size": 11.6}, "LDA against r²SCAN+rVV10": {"on_each_member's_sign": {"agree": 2, "disagree": 0}, "on_each_pair's_order": {"agree": 1, "disagree": 0}, "mean_difference": -5.9, "mean_absolute_difference_as_percent_of_the_mean_size": 14.0, "mean_absolute_difference_in_changes_between_members_as_percent_of_their_mean_size": 23.3}, "HSE06 against r²SCAN+rVV10": {"on_each_member's_sign": {"agree": 2, "disagree": 0}, "on_each_pair's_order": {"agree": 1, "disagree": 0}, "mean_difference": -24.6, "mean_absolute_difference_as_percent_of_the_mean_size": 58.5, "mean_absolute_difference_in_changes_between_members_as_percent_of_their_mean_size": 23.3}}}, {"quantity": "the tetragonal (P4₂/nmc) phase's energy over the polar phase's, in meV per formula unit", "methods_and_checks": ["DFT, from structures that the learned potential PET-MAD proposed. Each semilocal functional has its own relaxations, and any other method is a single point on those of r²SCAN+rVV10. The nearest checks against measurements follow, for r²SCAN+rVV10. The tetragonal phase's energy over the monoclinic's at 0 K, against the heats of that change in hot HfO2 and ZrO2: 28% too high on 2 values (mark 30%); the change is 98% off. This missed our marks. Whether the dopants with which one lab found a high remanent polarisation (Y, La, Sr, Ba, Nd, Sm and Er) favour polar over monoclinic HfO2, at 6.25%, more than those with a low one (Al, Ga, In, Mg, Co and Ni): 42 of 42 pairs go the right way. This met our marks. The order within either group wasn't tested. Which way HfO2's phases move with more Y, Sr, Ba, Mg or Ce, against experiment: 5 of 6 go the right way. This met our marks. The wrong one is Mg's."], "members": [{"member": "n = 0 (Hf32O64)", "r²SCAN+rVV10": 81.3, "r²SCAN": 82.7, "PBEsol": 75.3, "LDA": 68.3, "HSE06": 77.2, "RPA@r²SCAN": 74.4}, {"member": "n = 2 (Hf30Si2O64)", "note": "Its own record lists a doubt. Of the Hf and Zr that could have eight bonds in the tetragonal cell, fewer keep them in r²SCAN (27%) than in r²SCAN+rVV10 (100%). So that cell has distorted there, and part of the difference between the functionals is one of structure.", "r²SCAN+rVV10": -34.9, "PBEsol": -27.2, "LDA": -39.5, "HSE06": -32.5}, {"member": "n = 4 (Hf28Si4O64)", "note": "No value, as the polar phase relaxed to a structure nearer to the tetragonal phase."}]}, {"quantity": "the polar phase's gap, in eV", "methods_and_checks": ["DFT, from structures that the learned potential PET-MAD proposed. Each semilocal functional has its own relaxations, and any other method is a single point on those of r²SCAN+rVV10. The gap counts a defect's level. The nearest checks against measurements follow. The HSE06 gap, against a film of Hf0.5Zr0.5O2: 6% too high on 1 value (mark 10%). This met our marks."], "members": [{"member": "n = 0 (Hf32O64)", "r²SCAN+rVV10": 4.98, "r²SCAN": 4.98, "PBEsol": 4.38, "LDA": 4.37, "HSE06": 6.14, "G₀W₀@r²SCAN": 6.47}, {"member": "n = 2 (Hf30Si2O64)", "r²SCAN+rVV10": 4.94, "r²SCAN": 5.02, "PBEsol": 4.36, "LDA": 4.33, "HSE06": 6.12}, {"member": "n = 4 (Hf28Si4O64)", "note": "No value, as the polar phase relaxed to a structure nearer to the tetragonal phase."}], "agreement": {"margin": 0.03, "all methods": {"on_each_member's_sign": {"agree": 2, "disagree": 0}, "on_each_pair's_order": {"agree": 0, "disagree": 1}}, "r²SCAN against r²SCAN+rVV10": {"on_each_member's_sign": {"agree": 2, "disagree": 0}, "on_each_pair's_order": {"agree": 0, "disagree": 1}, "mean_difference": 0.04, "mean_absolute_difference_as_percent_of_the_mean_size": 0.8, "mean_absolute_difference_in_changes_between_members_as_percent_of_their_mean_size": 200.0}, "PBEsol against r²SCAN+rVV10": {"on_each_member's_sign": {"agree": 2, "disagree": 0}, "on_each_pair's_order": {"agree": 0, "disagree": 0, "too_close_to_tell": 1}, "mean_difference": -0.59, "mean_absolute_difference_as_percent_of_the_mean_size": 11.9, "mean_absolute_difference_in_changes_between_members_as_percent_of_their_mean_size": 50.0}, "LDA against r²SCAN+rVV10": {"on_each_member's_sign": {"agree": 2, "disagree": 0}, "on_each_pair's_order": {"agree": 1, "disagree": 0}, "mean_difference": -0.61, "mean_absolute_difference_as_percent_of_the_mean_size": 12.3, "mean_absolute_difference_in_changes_between_members_as_percent_of_their_mean_size": 0.0}, "HSE06 against r²SCAN+rVV10": {"on_each_member's_sign": {"agree": 2, "disagree": 0}, "on_each_pair's_order": {"agree": 0, "disagree": 0, "too_close_to_tell": 1}, "mean_difference": 1.17, "mean_absolute_difference_as_percent_of_the_mean_size": 23.6, "mean_absolute_difference_in_changes_between_members_as_percent_of_their_mean_size": 50.0}}}, {"quantity": "the barrier to uniform reversal by the tetragonal structure, in meV per formula unit", "methods_and_checks": ["DFT, from structures that the learned potential PET-MAD proposed. Each semilocal functional has its own relaxations, and any other method is a single point on those of r²SCAN+rVV10. A barrier is its top over the starting state, so it leaves out the larger climb from any lower structure on the way. Barriers have no measured values. The nearest checks against measurements follow, for r²SCAN+rVV10. The steepest slope of a uniform reversal's energy against its polarisation, on the route where it's least, against the coercive fields along c of (111) HfO2 films with Ce, Y or Zr: 7.7 times as large on 5 values (mark 50%). This missed our marks. Films switch by nuclei and moving walls."], "members": [{"member": "n = 0 (Hf32O64)", "r²SCAN+rVV10": 85.6, "r²SCAN": 84.6, "PBEsol": 79.8, "LDA": 78.9, "HSE06": 80.2, "RPA@r²SCAN": 83.9}, {"member": "n = 2 (Hf30Si2O64)", "note": "Its own record lists a doubt. In r²SCAN+rVV10 the band by the tetragonal structure passes through a structure 35 meV per formula unit below both polar states. The barrier that is given counts from the start, and the climb out of that structure is larger. In r²SCAN the band by the tetragonal structure settled on another way than in r²SCAN+rVV10, so its top (5.4 meV per formula unit) isn't counted as this route's barrier.", "r²SCAN+rVV10": 2.1, "PBEsol": 6.4, "LDA": 8.2, "HSE06": 0.1}, {"member": "n = 4 (Hf28Si4O64)", "note": "No value, as the polar phase relaxed to a structure nearer to the tetragonal phase."}], "agreement": {"margin": 2.0, "all methods": {"on_each_member's_sign": {"agree": 1, "disagree": 0, "too_close_to_tell": 1}, "on_each_pair's_order": {"agree": 1, "disagree": 0}}, "PBEsol against r²SCAN+rVV10": {"on_each_member's_sign": {"agree": 2, "disagree": 0}, "on_each_pair's_order": {"agree": 1, "disagree": 0}, "mean_difference": -0.75, "mean_absolute_difference_as_percent_of_the_mean_size": 11.5, "mean_absolute_difference_in_changes_between_members_as_percent_of_their_mean_size": 12.1}, "LDA against r²SCAN+rVV10": {"on_each_member's_sign": {"agree": 2, "disagree": 0}, "on_each_pair's_order": {"agree": 1, "disagree": 0}, "mean_difference": -0.3, "mean_absolute_difference_as_percent_of_the_mean_size": 14.6, "mean_absolute_difference_in_changes_between_members_as_percent_of_their_mean_size": 15.3}, "HSE06 against r²SCAN+rVV10": {"on_each_member's_sign": {"agree": 1, "disagree": 0, "too_close_to_tell": 1}, "on_each_pair's_order": {"agree": 1, "disagree": 0}, "mean_difference": -3.7, "mean_absolute_difference_as_percent_of_the_mean_size": 8.4, "mean_absolute_difference_in_changes_between_members_as_percent_of_their_mean_size": 4.1}}}, {"quantity": "the barrier to uniform reversal across the cation planes, in meV per formula unit", "methods_and_checks": ["DFT, from structures that the learned potential PET-MAD proposed. Each semilocal functional has its own relaxations, and any other method is a single point on those of r²SCAN+rVV10. A barrier is its top over the starting state, so it leaves out the larger climb from any lower structure on the way. Barriers have no measured values. The nearest checks against measurements follow, for r²SCAN+rVV10. The steepest slope of a uniform reversal's energy against its polarisation, on the route where it's least, against the coercive fields along c of (111) HfO2 films with Ce, Y or Zr: 7.7 times as large on 5 values (mark 50%). This missed our marks. Films switch by nuclei and moving walls."], "members": [{"member": "n = 0 (Hf32O64)", "r²SCAN+rVV10": 167.7, "r²SCAN": 182.0, "PBEsol": 170.5, "LDA": 166.2, "HSE06": 200.1, "RPA@r²SCAN": 180.2}, {"member": "n = 2 (Hf30Si2O64)", "r²SCAN+rVV10": 188.8, "r²SCAN": 255.9, "PBEsol": 182.7, "LDA": 182.5, "HSE06": 213.1}, {"member": "n = 4 (Hf28Si4O64)", "note": "No value, as the polar phase relaxed to a structure nearer to the tetragonal phase."}], "agreement": {"margin": 2.0, "all methods": {"on_each_member's_sign": {"agree": 2, "disagree": 0}, "on_each_pair's_order": {"agree": 1, "disagree": 0}}, "r²SCAN against r²SCAN+rVV10": {"on_each_member's_sign": {"agree": 2, "disagree": 0}, "on_each_pair's_order": {"agree": 1, "disagree": 0}, "mean_difference": 40.7, "mean_absolute_difference_as_percent_of_the_mean_size": 22.8, "mean_absolute_difference_in_changes_between_members_as_percent_of_their_mean_size": 250.2}, "PBEsol against r²SCAN+rVV10": {"on_each_member's_sign": {"agree": 2, "disagree": 0}, "on_each_pair's_order": {"agree": 1, "disagree": 0}, "mean_difference": -1.65, "mean_absolute_difference_as_percent_of_the_mean_size": 2.5, "mean_absolute_difference_in_changes_between_members_as_percent_of_their_mean_size": 42.2}, "LDA against r²SCAN+rVV10": {"on_each_member's_sign": {"agree": 2, "disagree": 0}, "on_each_pair's_order": {"agree": 1, "disagree": 0}, "mean_difference": -3.9, "mean_absolute_difference_as_percent_of_the_mean_size": 2.2, "mean_absolute_difference_in_changes_between_members_as_percent_of_their_mean_size": 22.7}, "HSE06 against r²SCAN+rVV10": {"on_each_member's_sign": {"agree": 2, "disagree": 0}, "on_each_pair's_order": {"agree": 1, "disagree": 0}, "mean_difference": 28.3, "mean_absolute_difference_as_percent_of_the_mean_size": 15.9, "mean_absolute_difference_in_changes_between_members_as_percent_of_their_mean_size": 38.4}}}, {"quantity": "the polarisation that reverses by the tetragonal structure, in μC/cm²", "methods_and_checks": ["DFT, from structures that the learned potential PET-MAD proposed. Each semilocal functional has its own relaxations, and any other method is a single point on those of r²SCAN+rVV10. The nearest checks against measurements follow, for r²SCAN+rVV10. The polarisation by the tetragonal route, against spontaneous ones inferred from Y-doped HfO2 films: 12% off on 3 values (mark 20%). This met our marks. That polarisation, against √3 times the remanent one of (111) HfO2 films with Ce, Y or Zr: 2.1 times as large on 5 values (mark 20%); the changes are 46% off; 2 of 2 go the right way. This missed our marks. A remanent value counts only the part of a film that is polar and switches."], "members": [{"member": "n = 0 (Hf32O64)", "r²SCAN+rVV10": 53.9, "r²SCAN": 52.2, "PBEsol": 54.4, "LDA": 56.9}, {"member": "n = 2 (Hf30Si2O64)", "r²SCAN+rVV10": 42.0, "r²SCAN": 30.5, "PBEsol": 43.1, "LDA": 46.3}, {"member": "n = 4 (Hf28Si4O64)", "note": "No value, as the polar phase relaxed to a structure nearer to the tetragonal phase."}], "agreement": {"margin": 0.3, "all methods": {"on_each_member's_sign": {"agree": 2, "disagree": 0}, "on_each_pair's_order": {"agree": 1, "disagree": 0}}, "r²SCAN against r²SCAN+rVV10": {"on_each_member's_sign": {"agree": 2, "disagree": 0}, "on_each_pair's_order": {"agree": 1, "disagree": 0}, "mean_difference": -6.6, "mean_absolute_difference_as_percent_of_the_mean_size": 13.8, "mean_absolute_difference_in_changes_between_members_as_percent_of_their_mean_size": 82.4}, "PBEsol against r²SCAN+rVV10": {"on_each_member's_sign": {"agree": 2, "disagree": 0}, "on_each_pair's_order": {"agree": 1, "disagree": 0}, "mean_difference": 0.8, "mean_absolute_difference_as_percent_of_the_mean_size": 1.7, "mean_absolute_difference_in_changes_between_members_as_percent_of_their_mean_size": 5.0}, "LDA against r²SCAN+rVV10": {"on_each_member's_sign": {"agree": 2, "disagree": 0}, "on_each_pair's_order": {"agree": 1, "disagree": 0}, "mean_difference": 3.65, "mean_absolute_difference_as_percent_of_the_mean_size": 7.6, "mean_absolute_difference_in_changes_between_members_as_percent_of_their_mean_size": 10.9}}}, {"quantity": "the polarisation that reverses across the cation planes, in μC/cm²", "methods_and_checks": ["DFT, from structures that the learned potential PET-MAD proposed. Each semilocal functional has its own relaxations, and any other method is a single point on those of r²SCAN+rVV10. The nearest checks against measurements follow, for r²SCAN+rVV10. The polarisation by the tetragonal route, against spontaneous ones inferred from Y-doped HfO2 films: 12% off on 3 values (mark 20%). This met our marks. That polarisation, against √3 times the remanent one of (111) HfO2 films with Ce, Y or Zr: 2.1 times as large on 5 values (mark 20%); the changes are 46% off; 2 of 2 go the right way. This missed our marks. A remanent value counts only the part of a film that is polar and switches."], "members": [{"member": "n = 0 (Hf32O64)", "r²SCAN+rVV10": 68.2, "r²SCAN": 69.3, "PBEsol": 67.7, "LDA": 67.4}, {"member": "n = 2 (Hf30Si2O64)", "r²SCAN+rVV10": 78.1, "r²SCAN": 83.9, "PBEsol": 77.4, "LDA": 76.9}, {"member": "n = 4 (Hf28Si4O64)", "note": "No value, as the polar phase relaxed to a structure nearer to the tetragonal phase."}], "agreement": {"margin": 0.3, "all methods": {"on_each_member's_sign": {"agree": 2, "disagree": 0}, "on_each_pair's_order": {"agree": 1, "disagree": 0}}, "r²SCAN against r²SCAN+rVV10": {"on_each_member's_sign": {"agree": 2, "disagree": 0}, "on_each_pair's_order": {"agree": 1, "disagree": 0}, "mean_difference": 3.45, "mean_absolute_difference_as_percent_of_the_mean_size": 4.7, "mean_absolute_difference_in_changes_between_members_as_percent_of_their_mean_size": 47.5}, "PBEsol against r²SCAN+rVV10": {"on_each_member's_sign": {"agree": 2, "disagree": 0}, "on_each_pair's_order": {"agree": 1, "disagree": 0}, "mean_difference": -0.6, "mean_absolute_difference_as_percent_of_the_mean_size": 0.8, "mean_absolute_difference_in_changes_between_members_as_percent_of_their_mean_size": 2.0}, "LDA against r²SCAN+rVV10": {"on_each_member's_sign": {"agree": 2, "disagree": 0}, "on_each_pair's_order": {"agree": 1, "disagree": 0}, "mean_difference": -1.0, "mean_absolute_difference_as_percent_of_the_mean_size": 1.4, "mean_absolute_difference_in_changes_between_members_as_percent_of_their_mean_size": 4.0}}}]}